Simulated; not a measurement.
{"formula": "LaGeSi", "space_group": "Immm", "property": "orbital make-up of the electronic states", "method": {"name": "r²SCAN, with Löwdin's projections of the states", "program": "our DFT code", "known_error": "In our tests on 61 crystals, our DFT code and VASP agreed within 0.05 eV on a centre and 1 point on a share nine times in ten, but another choice of orbitals often changes a share by 10 to 60% of itself, and typically moves a centre by 0.1 eV, or by 0.3 for an early metal's d and 0.7 for a metal's p."}, "notes": ["Our DFT code projects the states on free atoms' orbitals, made orthogonal by Löwdin's method, and our own script averages over energy, so counts and shares are approximate.", "A shell's centre is the mean energy of the middle 80% of its filled states, over all its element's atoms, and its marks are the means around their 10% and 90% points. Its count includes its share of the bonds, so a formally empty shell has one too.", "Energies are from the Fermi level, and states are counted down to −12 eV, or −17 for La 5d, Ge 4s, Ge 4p and Si 3p. A shell may have gaps between its marks, so its centre is a mean and needn't be a level. Weight in a distant band can pull a mark far out, and the centre too.", "Densities of states are of both spins, and are converged to about 5%, except beside narrow peaks and in dips. Those at the Fermi level are averaged over about 0.1 eV, so beside a steep edge they take in its tail.", "The rest of the states lies in shells that aren't named, such as most elements' outer s, or in no orbital, as between the atoms. Most metals' empty p shells aren't projected on, so their neighbours' counts and shares take in part of that weight.", "The d shell of La is wide enough to take in part of the neighbours' states, so its weight in the filled states and at the Fermi level can be too high.", "The f shell of La is empty in the free atom, so its count is mixed in from other states, and its weight in the filled states and at the Fermi level depends much on the projection."], "caution": "The crystal's structure or ground state is in some doubt; see the notes after the results.", "values": {"filled_shells": {"La 5d": {"electrons_per_atom": 2.2, "centre_eV": -2.5, "lower_mark_eV": -8.3, "upper_mark_eV": -0.4}, "La 4f": {"electrons_per_atom": 0.2, "centre_eV": -1.41, "lower_mark_eV": -5.5, "upper_mark_eV": -0.1}, "Ge 4s": {"electrons_per_atom": 1.4, "centre_eV": -8.72, "lower_mark_eV": -11.0, "upper_mark_eV": -2.4}, "Ge 4p": {"electrons_per_atom": 2.7, "centre_eV": -3.27, "lower_mark_eV": -7.3, "upper_mark_eV": -1.0}, "Si 3p": {"electrons_per_atom": 2.7, "centre_eV": -3.73, "lower_mark_eV": -8.6, "upper_mark_eV": -1.1}}, "states_at_the_fermi_level_per_eV_per_atom": 0.47, "mean_states_per_eV_per_atom_in_ranges_from_the_fermi_level": {"−1.5 to 0 eV": 0.43, "−0.3 to 0 eV": 0.56, "0 to 0.3 eV": 0.46, "0 to 1.5 eV": 0.56}, "shares_at_the_fermi_level_percent": {"La 5d": 35, "Ge 4p": 20, "Si 3p": 18, "La 4f": 10, "Ge 4s": 5, "the rest": 12}, "states_at_the_fermi_level_per_eV_per_atom_of_its_element": {"La 5d": 0.49, "La 4f": 0.15, "Ge 4s": 0.07, "Ge 4p": 0.28, "Si 3p": 0.25}}, "structure": {"cell": {"a": 4.019, "b": 7.911, "c": 8.726}, "sites": [["La", "4i", 0, 0, 0.2503], ["Ge", "4g", 0, 0.3216, 0], ["Si", "4h", 0, 0.3507, 0.5]], "relaxed_in": "r²SCAN", "starting_structure": "a calculated one from the Alexandria database"}, "ground_state": {"method": "r²SCAN", "program": "our DFT code", "energy_above_hull_meV_per_atom": 53, "magnetic_order": "none"}, "notes_on_the_results": {"notes": ["Within 1.5 eV of the Fermi level the density of states, per eV and atom and averaged over about 0.1 eV, is highest (0.75) at the upper end of that range. Within 1.5 eV of the Fermi level it is lowest (0.31) at −0.90 eV.", "The remaining notes are on the crystal's structure and ground state.", "Another structure of this formula, one from OQMD in space group Imma, lies 36 meV per atom below the crystal."]}, "run_times": {"this_property": ["Our DFT code, r²SCAN single point with density of states (6 atoms, 10×10×10 k-mesh, 18×18×18 k-mesh for the density of states): 62 s on 16 vCPUs (Intel Xeon)."]}}